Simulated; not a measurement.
{"formula": "Co6NiP4", "space_group": "P-6m2", "property": "magnetic moments under pressure", "method": {"name": "r²SCAN, from cells of slightly less and more volume with the shape and atoms relaxed, at 0 K", "program": "dft", "known_error": "In our tests of r²SCAN on three strongly magnetic metals, the net moment's fall with pressure was within 12% of the measured one in two of them, but three times too small in YFe₂, and in 29 crystals whose d ln m/d ln V was 1 or more, another meta-GGA found no magnetic order in half, and typically differed by a factor of two in the rest."}, "notes": ["The remaining notes are on the crystal's structure and ground state.", "r²SCAN puts the magnetic metals Cr, Fe and Co too low in energy beside many of their compounds, so one that has been made can seem unstable, most of all where that element is among its competing phases.", "r²SCAN can give a metal moments that are too large, or that the real one lacks, and can choose the wrong order."], "caution": "The crystal's structure or ground state is in some doubt; see the notes after the results.", "values": {"log_moment_slope_with_log_volume": 4.16, "hydrostatic_bulk_modulus_GPa": 231}, "structure": {"cell": {"a": 6.524, "c": 3.205}, "sites": [["Co", "3j", 0.5367, 0.4633, 0], ["Co", "3k", 0.197, 0.803, 0.5], ["Ni", "1a", 0, 0, 0], ["P", "1c", "1/3", "2/3", 0], ["P", "3k", 0.8223, 0.1777, 0.5]], "relaxed_in": "r²SCAN", "starting_structure": "a calculated one from the Alexandria database"}, "ground_state": {"method": "r²SCAN", "program": "dft", "energy_above_hull_meV_per_atom": 44, "magnetic_order": "antiferromagnetic", "kind_of_order_is_decided_in_this_method": false}, "notes_on_the_results": {"notes": ["With 2% less and more volume (steps of 0.02 in ln V), and the shape and atoms relaxed, in the same magnetic order, the pressure changes by +4.85 and −4.39 GPa, which is a bulk modulus of 231 GPa. Each 1% of volume changes a by 0.29% and c by 0.41%.", "The integral of the spin density's size, which is 0.18 μB per atom, changes by −7.82% when squeezed and by +8.82% when stretched, so d ln m/d ln V is 4.16.", "The remaining notes are on the crystal's structure and ground state.", "The magnetic order is undecided, since the lowest states are too close to rank with confidence."]}, "run_times": {"this_property": ["r²SCAN relaxation in a fixed cell, 6 runs (22 atoms, 432 k-points, spin-polarised): from 93 s (2 steps) to 8.2 min (5 steps) on 16 vCPUs, summing to 25 min."]}}